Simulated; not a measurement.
{"formula": "Li3V2(PO4)3", "space_group": "P2_1/c", "property": "refractive index and optical absorption", "method": {"name": "r²SCAN+U by independent particles, moved to HSE06's gap, without excitons, local fields, phonons or spin–orbit coupling", "program": "dft", "known_error": "We have no test on magnets, and in our tests on 54 other crystals with direct gaps over 1.2 eV, it missed the refractive index measured below the gap by 3% on average."}, "notes": ["The onsets share the error of HSE06's gap. In our tests on seven magnetic oxides of Ti or V, HSE06's gap was 0.9 to 2.2 eV wider than the measured one.", "Coordinates of k are in the reciprocal axes of the conventional cell.", "The remaining notes are on the crystal's structure and ground state.", "In our tests on oxides, the gap in r²SCAN with a U missed measured ones by 0.5 eV on average, and was about as often too wide as too narrow.", "r²SCAN+U can choose the wrong magnetic order, or give one to a crystal that really has none."], "caution": "Some of these results are doubtful; see the notes after them.", "values": {"refractive_index_at_long_wavelengths": 1.69, "electronic_permittivity": 2.86, "refractive_index_at_589_nm": 1.72, "refractive_index_at_589_nm_by_polarisation": {"at 54° from a": 1.7, "along b": 1.71, "at 19° from c": 1.74}, "birefringence_at_long_wavelengths": 0.037, "birefringence_at_589_nm": 0.045, "abbe_number": 30, "onset_of_direct_absorption_at_1_per_μm_eV": 3.2, "onset_above_band_gap_eV": 0.08, "onset_of_direct_absorption_at_10_per_μm_eV": 5.2, "direct_absorption_at_589_nm_per_μm": 0, "efficiency_of_an_ideal_solar_cell_0.5_μm_thick_by_direct_absorption_percent": 2.5}, "structure": {"cell": {"a": 8.593, "b": 8.626, "c": 14.721, "beta": 124.97}, "sites": [["Li", "4e", 0.0315, 0.2241, 0.3236], ["Li", "4e", 0.31, 0.1956, 0.2388], ["Li", "4e", 0.3812, 0.5835, 0.3034], ["V", "4e", 0.1362, 0.5409, 0.3885], ["V", "4e", 0.3654, 0.5312, 0.1114], ["P", "4e", 0.0445, 0.101, 0.6488], ["P", "4e", 0.25, 0.6153, 0.6468], ["P", "4e", 0.4572, 0.2497, 0.9931], ["O", "4e", 0.032, 0.2376, 0.1893], ["O", "4e", 0.092, 0.5225, 0.2381], ["O", "4e", 0.095, 0.5902, 0.6674], ["O", "4e", 0.1323, 0.5521, 0.9589], ["O", "4e", 0.1701, 0.5929, 0.5255], ["O", "4e", 0.2257, 0.1099, 0.6496], ["O", "4e", 0.2631, 0.1709, 0.9349], ["O", "4e", 0.3222, 0.7164, 0.1825], ["O", "4e", 0.3825, 0.6331, 0.4331], ["O", "4e", 0.4108, 0.0047, 0.2167], ["O", "4e", 0.4724, 0.1276, 0.5726], ["O", "4e", 0.4736, 0.1851, 0.4015]], "relaxed_in": "r²SCAN+U (U = 1 eV on V)", "starting_structure": "a measured one from the Crystallography Open Database"}, "ground_state": {"method": "r²SCAN+U", "program": "dft", "energy_above_hull_meV_per_atom": 5, "magnetic_order": "ferromagnetic", "kind_of_order_is_decided_in_this_method": false}, "notes_on_the_results": {"notes": ["Every transition is moved up by 1.63 eV, which makes the least direct gap 3.13 eV, as in HSE06. That is also its band gap, to within 0.02 eV.", "The transition across r²SCAN+U's least direct gap, at a point near k = (0.27, 0, −0.11), is forbidden or nearly so: its Kane energy 2|p|²/m is under 0.01 eV. No transition at that point up to 3.0 eV higher has a mean Kane energy of 1 eV.", "Some polarisation reaches 1 per μm at 3.14 eV, and at 3.24 eV all of them do, a spread of 0.10 eV. The first polarisation lies nearly perpendicular to the ab plane and the last along b, 90° apart.", "Up to 10 eV, the mean ε₂, smoothed by 0.1 eV, has peaks of 0.48 at 3.4 eV, 1.1 at 5.5 eV, 1.0 at 6.9 eV and 2.4 at 8.3 eV.", "Sunlight (AM1.5G) offers 1.3 mA/cm² above the band gap of 3.12 eV, of which a film 500 nm thick on a mirror, with no reflection at its front, absorbs 1.0. With only the radiative loss of a perfect absorber with that gap, a film's efficiency would be 2.5%. That is as uncertain as the absorption near the edge.", "The shift exceeds the gap that it corrects, so the strength of the absorption near the edge is uncertain. Where that absorption is strong, the index is uncertain too, even at long wavelengths. In a magnet one shift for all transitions is crude, and those within an ion's own shell, which colour many such crystals, are missing.", "The remaining notes are on the crystal's structure and ground state.", "The magnetic order is undecided, since the lowest states are too close to rank with confidence."]}, "run_times": {"this_property": ["HSE06 single point with band energies (80 atoms, 8 k-points, bands at 6 k-points, spin-polarised): 2.6 min on 32 vCPUs (AMD EPYC).", "r²SCAN+U single point with independent-particle optics (80 atoms, 64 k-points, 498 bands, k·p interpolation between the k-points, spin-polarised): 6.2 min on 16 vCPUs (Intel Xeon).", "r²SCAN+U single point with independent-particle optics (80 atoms, 64 k-points, 1 k-point for the optics, 137 empty bands, spin-polarised): 18 min on 16 vCPUs (Intel Xeon).", "Together these used 7.9 vCPU-hours."]}}